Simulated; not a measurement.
{"formula": "Cr", "space_group": "Im-3m", "property": "magnetic moments under pressure", "method": {"name": "r²SCAN, from cells of slightly less and more volume with the shape and atoms relaxed, at 0 K", "program": "dft", "known_error": "In our tests of r²SCAN on three strongly magnetic metals, the net moment's fall with pressure was within 12% of the measured one in two of them, but three times too small in YFe₂, and in 29 crystals whose d ln m/d ln V was 1 or more, another meta-GGA found no magnetic order in half, and typically differed by a factor of two in the rest."}, "notes": ["r²SCAN can give V, Cr or Mn moments that are too large, or that the real metal lacks, and may then make it far too soft. In one test, on ten metals in which a third or more of the atoms were of those elements and had at least 1 μB, three bulk moduli were 24 to 43% below the measured ones, and the rest within 18%.", "The remaining notes are on the crystal's structure and ground state.", "r²SCAN can give a metal moments that are too large, or that the real one lacks, and can choose the wrong order.", "r²SCAN's large moments on Cr made several metals' volumes over 5% too large in our tests."], "caution": "The crystal's structure or ground state is in some doubt; see the notes after the results.", "values": {"log_moment_slope_with_log_volume": 1.59, "hydrostatic_bulk_modulus_GPa": 108}, "measured": ["Measured: bulk modulus 160 GPa (bcc).", "Measured: bulk modulus 160 GPa (298 K)."], "structure": {"cell": {"a": 2.961}, "sites": [["Cr", "2a", 0, 0, 0]], "relaxed_in": "r²SCAN", "starting_structure": "a measured one from the Crystallography Open Database"}, "ground_state": {"method": "r²SCAN", "program": "dft", "energy_above_hull_meV_per_atom": 0, "magnetic_order": "antiferromagnetic"}, "notes_on_the_results": {"notes": ["With 2% less and more volume (steps of 0.02 in ln V), and the shape and atoms relaxed, in the same magnetic order, the pressure changes by +2.24 and −2.08 GPa, which is a bulk modulus of 108 GPa.", "The integral of the spin density's size, which is 2.71 μB per atom, changes by −3.27% when squeezed and by +3.09% when stretched, so d ln m/d ln V is 1.59.", "The remaining notes are on the crystal's structure and ground state.", "Its volume ends 8% larger than in the measured structure from which it began, which is beyond the usual error.", "Learned potentials relaxed some other structures of this formula and put them higher, and DFT didn't calculate them, so one may still be lower."]}, "run_times": {"this_property": ["r²SCAN relaxation in a fixed cell, 3 runs (2 atoms, 8,788 k-points, spin-polarised, 1 step): 8 to 12 s each on 4 vCPUs (AMD EPYC), summing to 28 s."]}}